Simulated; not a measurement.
{"formula": "Ti5Nb5Mo2", "space_group": "C2/m", "property": "relaxed structure and formation energy", "method": {"name": "r²SCAN", "program": "dft", "known_error": "On alloys and other crystals with few anions or none in our tests, it missed measured formation enthalpies by 0.05 eV per atom and volumes by 1.5% on average. Its competing phases and elements may have used any of our builds. Put on one zero, their energies agreed within 0.13 meV per atom in nine of ten, but about one magnetic run in fifty ended in another state."}, "notes": ["A learned potential took the relaxation's first steps, and DFT finished it. No distortion of lower symmetry was looked for, except any that an order of spins or orbitals brings, so the crystal may be unstable against one.", "The hull is built from a list of measured and predicted phases of these elements, in the same method. Most of those were relaxed by a learned potential and then loosely by DFT, which in a few left the potential's cell as it was.", "In our tests the cohesive energies of 22 transition metals missed by 0.4 eV per atom on average, and a compound carries its elements' errors in proportion.", "The states at the Fermi level are averaged over about 0.1 eV.", "A label such as Ti1 counts that element's sites, in the structure's order.", "The formation energy is relative to ω-Ti (lower in r²SCAN than its usual form), bcc Nb and bcc Mo.", "Our list of phases has no other structure of this formula, so none was compared.", "r²SCAN can give a metal moments that are too large, or that the real one lacks, and can choose the wrong order."], "structure": {"cell": {"a": 9.716, "b": 4.606, "c": 9.843, "beta": 110.58}, "sites": [["Ti", "2a", 0, 0, 0], ["Ti", "4i", 0.0928, 0, 0.76], ["Ti", "4i", 0.1634, 0, 0.5037], ["Nb", "2d", 0, 0.5, 0.5], ["Nb", "4i", 0.249, 0, 0.2508], ["Nb", "4i", 0.4179, 0, 0.7662], ["Mo", "4i", 0.3289, 0, 0.005]], "relaxed_in": "r²SCAN", "before_relaxation": {"source": "a calculated one from the Alexandria database", "space_group": "C2/m", "cell": {"a": 9.754, "b": 4.621, "c": 9.84, "beta": 110.88}, "sites": [["Ti", "2a", 0, 0, 0], ["Ti", "4i", 0.0944, 0, 0.7605], ["Ti", "4i", 0.1612, 0, 0.5028], ["Nb", "2d", 0, 0.5, 0.5], ["Nb", "4i", 0.2478, 0, 0.2517], ["Nb", "4i", 0.4184, 0, 0.7632], ["Mo", "4i", 0.3286, 0, 0.0043]]}}, "values": {"formation_energy_eV_per_atom": -0.001, "energy_above_hull_meV_per_atom": 48, "cohesive_energy_eV_per_atom": 5.57, "band_gap_eV": 0.0, "states_at_fermi_level_per_eV_per_atom": 1.27, "unenhanced_sommerfeld_coefficient_mJ_per_K2_per_mol_of_atoms": 2.98, "density_g_per_cm3": 7.21, "volume_Å3_per_atom": 17.18, "magnetic_order": "antiferromagnetic", "kind_of_order_is_decided_in_this_method": true, "net_moment_μB_per_formula_unit": 0.0, "dimensions_of_bonding": 3, "is_polar": false, "nearest_neighbours_Å": {"Ti–Mo": 2.68, "Nb–Mo": 2.69, "Ti–Nb": 2.78, "Nb–Nb": 2.79}, "neighbours": {"Ti1": "6 Nb (2 at 2.78 and 4 at 3.15 Å), 2 Ti at 2.81 Å and 6 Mo (4 at 2.85 and 2 at 3.18 Å)", "Ti2": "3 Mo (1 at 2.68 and 2 at 3.16 Å), 8 Nb at 2.79 to 3.32 Å and 3 Ti (1 at 2.81, 1 at 2.84 and 1 at 2.90 Å)", "Ti3": "9 Nb at 2.79 to 3.39 Å and 5 Ti at 2.84 to 3.15 Å", "Nb1": "4 Nb (2 at 2.79 and 2 at 3.00 Å) and 10 Ti (4 at 2.79, 2 at 3.28 and 4 at 3.32 Å)", "Nb2": "7 Ti at 2.78 to 3.29 Å, 4 Nb (3 at 2.79 and 1 at 3.30 Å) and 3 Mo (1 at 2.79 and 2 at 3.30 Å)", "Nb3": "2 Mo at 2.69 and 2.77 Å, 4 Nb (2 at 2.79, 1 at 3.00 and 1 at 3.30 Å) and 8 Ti at 2.88 to 3.39 Å", "Mo": "6 Ti at 2.68 to 3.18 Å, 5 Nb (3 at 2.69 to 2.79 and 2 at 3.30 Å) and 3 Mo (2 at 2.75 and 1 at 3.36 Å)"}, "lowest_mixture_of_other_formulas": [{"formula": "Nb2Mo", "space_group": "I4/mmm", "share_of_atoms": 0.5, "formation_energy_eV_per_atom": -0.1, "structure_is_from": "Alexandria"}, {"formula": "Ti", "share_of_atoms": 0.417}, {"formula": "Nb", "share_of_atoms": 0.083}], "energy_above_that_mixture_meV_per_atom": 48}, "run_times": {"relaxation_and_ground_state": ["The learned potential PET-MAD, first guess at the structure, which DFT may not use (12 atoms): 12 s on 4 vCPUs (AMD EPYC).", "r²SCAN single point, 2 runs (12 atoms): 20 s (192 k-points, light settings) and 22 s (50 k-points, spin-polarised) on 4 vCPUs (AMD EPYC).", "r²SCAN single point, 26 runs: from 12 s (12 atoms, 192 k-points, spin-polarised, light settings) to 92 s (24 atoms, 96 k-points, spin-polarised, light settings) on 16 vCPUs (AMD EPYC), summing to 16 min.", "r²SCAN relaxation, 4 runs: from 26 s (12 atoms, 192 k-points, 8 steps) to 2.9 min (24 atoms, 256 k-points, spin-polarised, 7 steps) on 16 vCPUs (AMD EPYC), summing to 6.3 min.", "r²SCAN single point, 10 runs (24 atoms, 96 k-points, spin-polarised, light settings): 90 s to 4.0 min each on 16 vCPUs (AMD EPYC), summing to 27 min.", "r²SCAN single point with band energies (24 atoms, 256 k-points, bands at 177 k-points, spin-polarised): 2.4 min on 16 vCPUs (AMD EPYC).", "Together these used 14 vCPU-hours."]}}